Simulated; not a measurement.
{"formula": "ZrTi3Sb4", "space_group": "R3", "property": "Bader charges", "method": {"name": "r²SCAN, with Bader's analysis of the density", "program": "our DFT code", "known_error": "In our tests on over 100 crystals, our DFT code's and VASP's mean charges of an element differed by 0.01 e in the median, and by about 0.3 e at most, in perchlorates, where our DFT code's match a calculation with all the electrons."}, "notes": ["A Bader charge is not an oxidation state: in a salt it's usually smaller, and in an alloy it also counts how the atoms share the space.", "Our own script averages the atoms' charges, and gives any maximum of the density on a bond between two like atoms of a non-metal or metalloid to those atoms.", "Electrons between the atoms, as in an electride, count as an atom's unless the density has a maximum there.", "The values leave out spin–orbit coupling."], "structure": {"cell": {"a": 7.731, "c": 9.506}, "sites": [["Zr", "3a", 0, 0, 0], ["Ti", "9b", 0.0214, 0.7604, 0.4774], ["Sb", "3a", 0, 0, 0.6955], ["Sb", "9b", 0.1041, 0.3978, 0.9127]], "relaxed_in": "r²SCAN", "starting_structure": "a calculated one from the Open Quantum Materials Database"}, "values": {"mean_charges_e": {"Zr": 1.25, "Ti": 1.14, "Sb": -1.17}, "mean_basin_volumes_Å3": {"Zr": 15.7, "Ti": 12.6, "Sb": 27.6}}, "ground_state": {"method": "r²SCAN", "program": "our DFT code", "energy_above_hull_meV_per_atom": 50, "magnetic_order": "none"}, "run_times": {"this_property": ["Our DFT code, r²SCAN single point with Bader charges (8 atoms, 648 k-points): 50 s on 4 vCPUs (AMD EPYC)."]}}